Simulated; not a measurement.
{"formula": "MnRuAs", "space_group": "P-62m", "property": "core-level shift in X-ray photoemission", "of": {"line": "Ru 3d", "reference": "ruthenium, in space group 194"}, "method": {"name": "r²SCAN without spin–orbit coupling, with a core electron lifted to the Fermi level on one atom in a supercell of 81 atoms, and the valence electrons relaxed (ΔSCF). Our own script subtracts the reference crystal's result", "program": "VASP 6.6.1", "known_error": "Our only tests on magnets were ten lines of Fe, Co, Ni, NiO, Co₃Sn₂S₂, CuBi₂O₄ and VN (to which r²SCAN gives moments), of which divalent Cu's lay 1.5 eV below the measured one, and the others from 0.7 below to 0.4 above, while in ionic oxides without moments most lines were about 1 eV too high."}, "notes": ["A positive shift is a higher binding energy than the reference's. The initial-state part is from the level's depth in the ground state, and the screening part is positive where the hole is screened less well than in the reference. Satellites, vibrations and surfaces are left out.", "The level's depth is from the crystal's own cell, and the screening part from two runs of the supercell with the same settings, with the hole and without. There the hole's atom is a species of its own, and the others may have softer PAW files.", "The reference was calculated at its measured structure.", "The remaining notes are on the crystal's structure and ground state.", "r²SCAN can give a metal moments that are too large, or that the real one lacks, and can choose the wrong order.", "r²SCAN's large moments on Mn made several metals' volumes over 5% too large in our tests."], "caution": "The crystal's structure or ground state is in some doubt; see the notes after the results.", "values": {"binding_energy_from_the_fermi_level_eV": 279.52, "binding_energy_shift_eV": -0.48, "initial_state_part_eV": -0.69, "screening_part_eV": 0.2, "counted_from": "the Fermi level", "reference_counted_from": "the Fermi level"}, "structure": {"cell": {"a": 6.518, "c": 3.611}, "sites": [["Mn", "3f", 0.4032, 0, 0], ["Ru", "3g", 0.743, 0, 0.5], ["As", "1a", 0, 0, 0], ["As", "2d", "1/3", "2/3", 0.5]], "relaxed_in": "r²SCAN", "starting_structure": "a measured one from the Crystallography Open Database"}, "ground_state": {"method": "r²SCAN", "program": "our DFT code", "energy_above_hull_meV_per_atom": 0, "magnetic_order": "ferromagnetic"}, "notes_on_the_results": {"notes": ["The spins were started in the crystal's ferromagnetic order. The reference, ruthenium, is calculated with no moments allowed, so any shift includes what the moments themselves do.", "The remaining notes are on the crystal's structure and ground state.", "Learned potentials relaxed some other structures of this formula and put them higher, and DFT didn't calculate them, so one may still be lower."]}, "run_times": {"this_property": ["VASP, r²SCAN ground state with its core levels, 2 runs: 35 s (2 atoms, 9,216 k-points) and 4.0 min (9 atoms, 896 k-points, spin-polarised) on 16 vCPUs.", "VASP, r²SCAN ΔSCF core-level binding energy from a ground state and a core-hole run, 2 runs: 7.2 min (36 atoms, 4×4×4 k-mesh) and 52 min (81 atoms, 3×3×3 k-mesh, spin-polarised) on 16 vCPUs (AMD EPYC).", "Together these used 17 vCPU-hours.", "Its runs, timed or not, include those on its reference."]}}